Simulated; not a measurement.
{"formula": "Ru2Ge3", "space_group": "P-4c2", "property": "relaxed structure and ground state", "method": {"name": "rev-vdW-DF2", "program": "VASP 6.6.1", "in_general": "The crystal is relaxed with density functional theory in VASP, a plane-wave PAW code, using rev-vdW-DF2, a nonlocal van der Waals functional, with spin. DFT starts from a learned potential's guess (PET-MAD or PET-OMat) where that lies near the starting structure, and from the starting structure too where the guess goes far. A few collinear magnetic orders are tried wherever a moment survives, and the relaxation keeps the starting symmetry unless such an order lowers it. All this is at 0 K, for perfectly ordered crystals, without zero-point energy, spin–orbit coupling or a Hubbard U. VASP gives the energies, forces and stresses, and our own optimiser moves the atoms and the cell, with the stress corrected for the finite cutoff."}, "structure": {"cell": {"a": 5.753, "c": 9.317}, "sites": [["Ru", "2a", 0, 0, 0.25], ["Ru", "2d", 0.5, 0.5, 0], ["Ru", "4i", 0, 0.5, 0.1237], ["Ge", "4e", 0.3266, 0.3266, 0.25], ["Ge", "8j", 0.1514, 0.2814, 0.9151]], "relaxed_in": "rev-vdW-DF2", "starting_structure": "a calculated one from the Materials Project", "before_relaxation": {"space_group": "P-4c2", "cell": {"a": 5.739, "c": 9.28}, "sites": [["Ru", "2a", 0, 0, 0.25], ["Ru", "2d", 0.5, 0.5, 0], ["Ru", "4i", 0, 0.5, 0.1235], ["Ge", "4e", 0.3267, 0.3267, 0.25], ["Ge", "8j", 0.1515, 0.2824, 0.9144]]}}, "values": {"volume_Å3_per_atom": 15.42, "density_g_per_cm3": 9.05, "formation_energy_eV_per_atom": -0.317, "band_gap_eV": 0.38, "least_direct_gap_eV": 0.38, "magnetic_order": "none"}, "notes_on_the_results": {"notes": ["Relaxed Ru₂Ge₃: space group P-4c2, 20 atoms in the primitive cell, 15.42 Å³ per atom, 9.05 g/cm³", "Neighbours: Ru1 has 6 Ge (4 at 2.40 and 2 at 2.66 Å) and 4 Ru at 3.11 Å. Ru2 has 8 Ge (4 at 2.50 and 4 at 2.72 Å) and 4 Ru at 3.10 Å. Ru3 has 8 Ge (6 at 2.43 to 2.60 and 2 at 3.12 Å) and 4 Ru (2 at 3.10 and 2 at 3.11 Å). Ge1 has 5 Ru (2 at 2.43, 1 at 2.66 and 2 at 2.72 Å) and 3 Ge (1 at 2.82 and 2 at 2.91 Å). Ge2 has 5 Ru (4 at 2.40 to 2.60 and 1 at 3.12 Å) and 4 Ge (1 at 2.91, 2 at 3.04 and 1 at 3.06 Å).", "Formation energy: −0.317 eV per atom, from hcp Ru (space group P6_3/mmc) and Ge (space group Fd-3m).", "Magnetism: no moments survive from a start with parallel spins.", "Band gap (rev-vdW-DF2): 0.38 eV, direct, at Γ."]}, "run_times": {"this_calculation": ["VASP, rev-vdW-DF2 single point, 2 runs (20 atoms): 1.7 min (16 k-points, spin-polarised, light settings) and 2.2 min (64 k-points) on 32 vCPUs (AMD EPYC).", "The learned potential PET-OMat, finite-difference Hessian to precondition DFT's relaxation (20 atoms): 10 s on 4 vCPUs (AMD EPYC).", "VASP, rev-vdW-DF2 relaxation (20 atoms, 36 k-points, 4 steps): 4.2 min on 32 vCPUs (AMD EPYC).", "VASP, rev-vdW-DF2 single point with band energies (20 atoms, 64 k-points, bands at 75 k-points): 7.1 min on 32 vCPUs (AMD EPYC).", "Together these used 8.1 vCPU-hours."]}}